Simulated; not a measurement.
{"formula": "FeWO4", "space_group": "Cmmm", "property": "electric field gradients and quadrupole couplings", "method": {"name": "r²SCAN+U (U = 2.5 eV on Fe and 3 eV on W)", "program": "dft", "known_error": "In our tests on 74 crystals, none a known magnet or with a U, 83 quadrupole couplings lay typically 10% from the measured ones, but small ones can be far off, and in four salts with nearly degenerate d orbitals Fe's Mössbauer splittings were mostly 1.6 to 3 times too large."}, "notes": ["The gradients are for atoms at rest. Vzz is the tensor's principal value of largest size. A coupling is the size of eQVzz/h, for the isotope's tabulated quadrupole moment Q (Stone, IAEA, INDC(NDS)-0833, 2021). A site's number counts its element's sites in the structure's order.", "Spin–orbit coupling is left out, which can move the gradients at and beside W. In our tests it moved some heavy elements' by next to nothing, and Bi's in Bi₂Se₃ by over half.", "We haven't compared a gradient at W with measurement, so the known error doesn't cover it.", "The gradients are those of the magnetic state, whose order, uneven filling of the orbitals or slight distortion can give a site a gradient or an asymmetry that the structure's symmetry forbids. Where it makes a site's atoms differ, the largest is given. An NQR line leaves out the hyperfine field of that order, which would split it.", "The remaining notes are on the crystal's structure and ground state.", "The gap in r²SCAN+U may be too narrow, but a U on Mo or W can also open a gap in a crystal that is really a metal.", "The magnetic orders were compared without spin–orbit coupling, which is strong on W, and can change which is lowest.", "r²SCAN+U can choose the wrong magnetic order, or give one to a crystal that really has none."], "caution": "Some of these results are doubtful; see the notes after them.", "values": {"sites": {"Fe": {"Vzz_1e21_V_per_m2": -3.83, "asymmetry": 0.96}, "W": {"Vzz_1e21_V_per_m2": 14.1, "asymmetry": 0.21}, "O1": {"Vzz_1e21_V_per_m2": -3.34, "asymmetry": 0.31, "Vzz_axis": "along b", "isotope": "17O", "quadrupole_coupling_size_MHz": 2.07, "highest_NQR_line_MHz": 0.61}, "O2": {"Vzz_1e21_V_per_m2": -4.08, "asymmetry": 0.27, "Vzz_axis": "along a", "isotope": "17O", "quadrupole_coupling_size_MHz": 2.53, "highest_NQR_line_MHz": 0.748}}}, "structure": {"cell": {"a": 6.437, "b": 6.542, "c": 3.121}, "sites": [["Fe", "2a", 0, 0, 0], ["W", "2c", 0.5, 0, 0.5], ["O", "4h", 0.2042, 0, 0.5], ["O", "4i", 0, 0.3063, 0]], "relaxed_in": "r²SCAN+U (U = 2.5 eV on Fe and 3 eV on W)", "starting_structure": "a calculated one from the Alexandria database"}, "ground_state": {"method": "r²SCAN+U", "program": "dft", "energy_above_hull_meV_per_atom": 79, "magnetic_order": "antiferromagnetic"}, "notes_on_the_results": {"notes": ["By Löwdin's projections, O1's p orbital along the axis of Vzz holds 1.73 electrons, and the two across it 1.67 each on average; O2's p orbital along the axis of Vzz holds 1.74 electrons, and the two across it 1.65 each on average. These counts move charge from anions to cations, so they compare only between sites with like neighbours, and to about 0.03 electron. In our tests an imbalance of under 0.2 electron followed the gradient poorly.", "Where the asymmetry is near 1, Vzz's sign and axis say little.", "The remaining notes are on the crystal's structure and ground state.", "The crystal lies 79 meV per atom above another structure of this formula, a measured one (COD 9008124) in space group P2/c.", "The electrons with a U may settle in several states, and this is the lowest that a search found in this cell.", "A U works against bonds between atoms of Mo or W, and favours moments in their place. In this crystal, atoms of Mo or W have moments, and their polyhedra share edges or faces. Not all such neighbours really bond. But if these do, their moments, their couplings and the gap may be false, and a form with shorter bonds may be more stable. An oxide may also seem much more stable than it is: of 36 with such moments, the U lowered the energy above the hull in 28, and by over 100 meV per atom in 11."]}, "run_times": {"this_property": ["r²SCAN+U single point with electric field gradients (12 atoms, 300 k-points, spin-polarised): 48 s on 4 vCPUs (AMD EPYC).", "r²SCAN+U single point (12 atoms, 300 k-points, spin-polarised): 63 s on 4 vCPUs (AMD EPYC).", "Together these used 7.4 vCPU-minutes."]}}